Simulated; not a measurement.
{"formula": "CoAlW2O8", "space_group": "P-1", "property": "Bader charges", "method": {"name": "r²SCAN+U (U = 2.3 eV on Co and 3 eV on W), with Bader's analysis of the density", "program": "our DFT code", "known_error": "In our tests on over 100 crystals, our DFT code's and VASP's mean charges of an element differed by 0.01 e in the median, and by about 0.3 e at most, in perchlorates, where our DFT code's match a calculation with all the electrons."}, "notes": ["Sites are numbered by element in the order of the structure's list, and are given only where an element's atoms differ by 0.05 e or more.", "A Bader charge is not an oxidation state: in a salt it's usually smaller, and in an alloy it also counts how the atoms share the space.", "Our own script averages the atoms' charges, and gives any maximum of the density on a bond between two like atoms of a non-metal or metalloid to those atoms.", "The values leave out spin–orbit coupling.", "The remaining notes are on the crystal's structure and ground state.", "The gap in r²SCAN+U may be too narrow, but a U on Mo or W can also open a gap in a crystal that is really a metal.", "The magnetic orders were compared without spin–orbit coupling, which is strong on W, and can change which is lowest.", "r²SCAN+U can choose the wrong magnetic order, or give one to a crystal that really has none."], "caution": "The crystal's structure or ground state is in some doubt; see the notes after the results.", "values": {"mean_charges_e": {"Co": 1.46, "Al": 2.6, "W": 3.04, "O": -1.27}, "charges_of_unlike_sites_e": {"W1": 3.18, "W2": 2.9, "O1": -1.18, "O2": -1.22, "O3": -1.37, "O4": -1.3, "O5": -1.19, "O6": -1.24, "O7": -1.3, "O8": -1.35}, "mean_basin_volumes_Å3": {"Co": 8.9, "Al": 3.3, "W": 9.2, "O": 11.9}}, "structure": {"cell": {"a": 4.993, "b": 5.557, "c": 9.071, "alpha": 90.46, "beta": 89.26, "gamma": 89.06}, "sites": [["Co", "2i", 0.2441, 0.1468, 0.2602], ["Al", "2i", 0.2549, 0.1577, 0.7409], ["W", "2i", 0.2446, 0.6777, 0.9969], ["W", "2i", 0.2444, 0.6625, 0.4962], ["O", "2i", 0.0641, 0.384, 0.1108], ["O", "2i", 0.0696, 0.8604, 0.1352], ["O", "2i", 0.0837, 0.3799, 0.6235], ["O", "2i", 0.1208, 0.8888, 0.6328], ["O", "2i", 0.3843, 0.8955, 0.8745], ["O", "2i", 0.4102, 0.3839, 0.3923], ["O", "2i", 0.4246, 0.3835, 0.8906], ["O", "2i", 0.425, 0.8665, 0.356]], "relaxed_in": "r²SCAN+U (U = 2.3 eV on Co and 3 eV on W)", "starting_structure": "a calculated one from the Materials Project"}, "ground_state": {"method": "r²SCAN+U", "program": "our DFT code", "energy_above_hull_meV_per_atom": 52, "magnetic_order": "antiferromagnetic"}, "notes_on_the_results": {"notes": ["The remaining notes are on the crystal's structure and ground state.", "A U works against bonds between atoms of Mo or W, and favours moments in their place: in our tests with r²SCAN, it removed the pairs of MoO₂'s measured structure, and took the real La₂Mo₂O₇ from 9 to 67 meV per atom above the hull. Here such atoms have moments and lie near enough to bond, so those moments, the structure and any gap may be false, and the crystal may seem more stable than it is."]}, "run_times": {"this_property": ["Our DFT code, r²SCAN+U single point with Bader charges (48 atoms, 80 k-points, spin-polarised): 5.0 min on 16 vCPUs (AMD EPYC)."]}}